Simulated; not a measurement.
{"formula": "Bi2Te3", "space_group": "C2/m", "property": "band gap", "method": {"name": "HSE06, without phonons or spin–orbit coupling, but for the values that name the coupling", "program": "dft", "known_error": "In our tests on 56 compounds of Tl, Pb or Bi, HSE06 without spin–orbit coupling missed the measured gap by 0.5 eV on average, and was usually too wide."}, "notes": ["HSE06's band edges were sought on its k-mesh, at points where the ground state's bands lie at or near their edges, and where its own levels pointed to a narrower gap. So a place that symmetry doesn't fix is usually taken from those bands, and is only rough.", "The change that spin–orbit coupling makes to the gap is from HSE06 made self-consistent with it.", "The gap with the coupling is the one to compare with measurement.", "In our tests on 16 gaps under 4 eV, HSE06 with the coupling was 0.2 eV narrower than measured on average, and it can be 1 eV narrower in an ionic crystal.", "Coordinates of k are in the reciprocal axes of the conventional cell.", "The remaining notes are on the crystal's structure and ground state.", "A crystal with this formula and space group has been made, but this one began from another, predicted structure, and needn't have the same arrangement of atoms.", "The ground state's two gaps alone don't show whether spin–orbit coupling has inverted the bands."], "caution": "Some of these results are doubtful; see the notes after them.", "structure": {"cell": {"a": 15.362, "b": 4.373, "c": 10.594, "beta": 95.57}, "sites": [["Bi", "4i", 0.1173, 0, 0.4621], ["Bi", "4i", 0.3076, 0, 0.8647], ["Te", "4i", 0.1213, 0, 0.9554], ["Te", "4i", 0.2795, 0, 0.3391], ["Te", "4i", 0.4715, 0, 0.7029]], "relaxed_in": "r²SCAN+rVV10", "starting_structure": "a calculated one from the Open Quantum Materials Database"}, "values": {"band_gap_eV": 0.93, "gap_type": "indirect", "valence_top_at": "near k = (0.39, 0, −0.41)", "conduction_bottom_at": "zone-boundary point k = (1, 0, 0)", "least_direct_gap_eV": 1.14, "least_direct_gap_at": "near k = (1, 0.16, 0)", "band_gap_with_spin_orbit_eV": 0.27, "least_direct_gap_with_spin_orbit_eV": 0.3}, "measured": ["Measured on Bi2Te3 (rhombohedral, R-3m): band gap 0.14 eV (ceramic, 300 K, FTIR optical absorption).", "Measured on Bi2Te3 (rhombohedral tetradymite, R-3m): band gap 0.13 eV (earlier experiments).", "Measured on Bi2Te3 (phase not stated): band gap 0.15 eV (approximate value).", "Measured on Bi2Te3 (R-3m): smallest direct gap 0.18 eV."], "ground_state": {"method": "r²SCAN+rVV10", "program": "dft", "energy_above_hull_meV_per_atom": 24, "band_gap_eV": 0.71, "band_gap_with_spin_orbit_eV": 0.2, "magnetic_order": "none"}, "notes_on_the_results": {"notes": ["In so narrow a gap the coupling may have inverted the bands, which this calculation doesn't check.", "The remaining notes are on the crystal's structure and ground state.", "The crystal lies 24 meV per atom above another structure of this formula, a measured one (COD 9012064) in space group R-3m."]}, "run_times": {"this_property": ["HSE06 single point with band energies, 3 runs (10 atoms): from 22 s (15 k-points, bands at 13 k-points) to 36 s (48 k-points, bands at 9 k-points) on 16 vCPUs (AMD EPYC), summing to 82 s.", "HSE06+SOC single point with band energies, 5 runs (10 atoms, 36 k-points): from 2.6 min (bands at 4 k-points) to 3.2 min (bands at 11 k-points) on 32 vCPUs (AMD EPYC), summing to 14 min.", "Together these used 8.1 vCPU-hours."]}}